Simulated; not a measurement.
{"formula": "Rb3LiCu2Cl8", "space_group": "C2/m", "property": "relaxed structure and formation energy", "method": {"name": "r²SCAN+rVV10", "program": "dft"}, "notes": ["A learned potential took the relaxation's first steps, and DFT finished it. No distortion of lower symmetry was looked for, except any that an order of spins or orbitals brings, so the crystal may be unstable against one.", "The hull is built from a list of measured and predicted phases of these elements, in the same method. Most of those were relaxed by a learned potential and then loosely by DFT, which in a few left the potential's cell as it was.", "In our tests the cohesive energies of 22 transition metals missed by 0.4 eV per atom on average, and a compound carries its elements' errors in proportion.", "A label such as Rb1 counts that element's sites, in the structure's order.", "The formation energy is relative to bcc Rb, bcc Li, fcc Cu and Cl₂ molecules.", "Our list of phases has no other structure of this formula, so none was compared.", "Its gap is called direct or indirect in the zone of the magnetic cell, which is twice as large as the crystal's primitive cell and folds its bands.", "Without a U, the gap in r²SCAN+rVV10 of a compound with moments on an open d shell can be several times too narrow.", "r²SCAN+rVV10 can choose the wrong magnetic order, or give one to a crystal that really has none."], "caution": "Some of these results are doubtful; see the notes after them.", "structure": {"cell": {"a": 11.825, "b": 7.052, "c": 8.963, "beta": 95.02}, "sites": [["Rb", "2a", 0, 0, 0], ["Rb", "4i", 0.3472, 0, 0.6289], ["Li", "2c", 0, 0, 0.5], ["Cu", "4i", 0.3185, 0, 0.2131], ["Cl", "4i", 0.1629, 0, 0.3324], ["Cl", "4i", 0.3481, 0, 0.9784], ["Cl", "8j", 0.0926, 0.2369, 0.6863]], "relaxed_in": "r²SCAN+rVV10", "before_relaxation": {"source": "a calculated one from the Alexandria database", "space_group": "P-3m1", "cell": {"a": 7.044, "c": 9.291}, "sites": [["Rb", "1a", 0, 0, 0], ["Rb", "2d", "1/3", "2/3", 0.3684], ["Li", "1b", 0, 0, 0.5], ["Cu", "2d", "1/3", "2/3", 0.7839], ["Cl", "2d", "1/3", "2/3", 0.0207], ["Cl", "6i", 0.1645, 0.8355, 0.6768]]}}, "values": {"formation_energy_eV_per_atom": -1.596, "energy_above_hull_meV_per_atom": 72, "cohesive_energy_eV_per_atom": 3.23, "band_gap_eV": 0.32, "gap_is_direct": false, "least_direct_gap_eV": 0.33, "density_g_per_cm3": 3.01, "volume_Å3_per_atom": 26.59, "magnetic_order": "antiferromagnetic", "kind_of_order_is_decided_in_this_method": true, "net_moment_μB_per_formula_unit": 0.0, "dimensions_of_bonding": 3, "is_polar": false, "nearest_neighbours_Å": {"Cu–Cl": 2.16, "Li–Cl": 2.54, "Rb–Cl": 3.13}, "neighbours": {"Rb1": "10 Cl (2 at 3.40, 4 at 3.53 and 4 at 3.95 Å) [2 more Cl at 4.14 Å]", "Rb2": "10 Cl at 3.13 to 3.55 Å", "Li": "6 Cl at 2.54 Å [LiCl₆ octahedron, angles 82 to 98°]", "Cu": "4 Cl (1 at 2.16, 1 at 2.21 and 2 at 2.28 Å) [CuCl₄ tetrahedron, angles 101 to 133°]", "Cl1 and Cl3": "1 Cu at 2.21 to 2.28 Å, 1 Li at 2.54 Å and 4 Rb at 3.29 to 3.55 Å", "Cl2": "1 Cu at 2.16 Å and 3 Rb (1 at 3.13 and 2 at 3.95 Å)"}, "shortest_distances_of_other_pairs_Å": {"Rb–Cu": 3.71}, "lowest_mixture_of_other_formulas": [{"formula": "Rb2CuCl4", "space_group": "Cmce", "share_of_atoms": 0.5, "formation_energy_eV_per_atom": -1.693, "structure_is_from": "the Materials Project"}, {"formula": "RbCuCl3", "space_group": "I4/mcm", "share_of_atoms": 0.357, "formation_energy_eV_per_atom": -1.451, "structure_is_from": "the Materials Project"}, {"formula": "LiCl", "space_group": "Fm-3m", "share_of_atoms": 0.143, "formation_energy_eV_per_atom": -2.126, "structure_is_from": "the Materials Project"}], "energy_above_that_mixture_meV_per_atom": 72}, "notes_on_the_results": {"notes": ["The crystal's relaxation began in space group P-3m1 with 14 atoms in the primitive cell, and didn't keep that symmetry.", "Through its 6 Cl, Li shares corners with 6 Cu. Through its 4 Cl, Cu shares corners with 3 Li. That count leaves out Rb.", "Against the structure on which the magnetic orders were first compared, the lowest one's relaxation strains the crystal by up to 5.3% and shifts atoms by up to 0.20 Å."], "on_the_method": {"known_error": "On compounds with a large volume per atom in our tests, it missed measured formation enthalpies by 0.06 eV per atom and volumes by 1.7% on average. Its competing phases and elements may have used any of our builds. Put on one zero, their energies agreed within 0.13 meV per atom in nine of ten, but about one magnetic run in fifty ended in another state."}}, "run_times": {"relaxation_and_ground_state": ["The learned potential PET-MAD, first guess at the structure, which DFT may not use (14 atoms): 18 s on 4 vCPUs (Intel Xeon).", "r²SCAN+rVV10 single point, 5 runs (14 atoms): from 13 s (72 k-points, light settings) to 56 s (72 k-points, spin-polarised, light settings) on 4 vCPUs (Intel Xeon), summing to 2.1 min.", "r²SCAN+rVV10 single point, 17 runs (spin-polarised): from 5 s (14 atoms, 36 k-points, light settings) to 87 s (28 atoms, 144 k-points) on 16 vCPUs, summing to 9.5 min.", "r²SCAN+rVV10 relaxation, 2 runs (spin-polarised): 24 s (14 atoms, 144 k-points, 5 steps) and 79 s (28 atoms, 48 k-points, 10 steps) on 16 vCPUs (Intel Xeon).", "r²SCAN+rVV10 single point with band energies, 2 runs (28 atoms, 144 k-points, spin-polarised): 78 s (bands at 38 k-points) and 3.3 min (bands at 83 k-points) on 16 vCPUs (Intel Xeon).", "Together these used 4.4 vCPU-hours."]}}